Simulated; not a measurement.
{"formula": "Au7In2Ga2", "space_group": "C2/m", "property": "Bader charges", "method": {"name": "r²SCAN, with Bader's analysis of the density", "program": "our DFT code", "known_error": "In our tests on over 100 crystals, our DFT code's and VASP's mean charges of an element differed by 0.01 e in the median, and by about 0.3 e at most, in perchlorates, where our DFT code's match a calculation with all the electrons."}, "notes": ["Sites are numbered by element in the order of the structure's list, and are given only where an element's atoms differ by 0.05 e or more.", "A Bader charge is not an oxidation state: in a salt it's usually smaller, and in an alloy it also counts how the atoms share the space.", "Our own script averages the atoms' charges, and gives any maximum of the density on a bond between two like atoms of a non-metal or metalloid to those atoms.", "Electrons between the atoms, as in an electride, count as an atom's unless the density has a maximum there.", "The values leave out spin–orbit coupling."], "values": {"mean_charges_e": {"Au": -0.46, "In": 0.86, "Ga": 0.74}, "charges_of_unlike_sites_e": {"Au1": -0.42, "Au2": -0.53, "Au3": -0.43}, "mean_basin_volumes_Å3": {"Au": 22.2, "In": 17.8, "Ga": 14.3}}, "structure": {"cell": {"a": 12.432, "b": 8.882, "c": 4.16, "beta": 107.05}, "sites": [["Au", "2a", 0, 0, 0], ["Au", "4i", 0.4145, 0, 0.6596], ["Au", "8j", 0.1697, 0.2198, 0.1697], ["In", "4h", 0, 0.2193, 0.5], ["Ga", "4i", 0.2836, 0, 0.0374]], "relaxed_in": "r²SCAN", "starting_structure": "a calculated one from the Alexandria database"}, "ground_state": {"method": "r²SCAN", "program": "our DFT code", "energy_above_hull_meV_per_atom": 15, "magnetic_order": "none"}, "run_times": {"this_property": ["Our DFT code, r²SCAN single point with Bader charges (11 atoms, 448 k-points): 21 s on 16 vCPUs (AMD EPYC)."]}}